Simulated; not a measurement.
{"formula": "Na2O", "space_group": "Fm-3m", "property": "relaxed structure and ground state", "method": {"name": "rev-vdW-DF2", "program": "VASP 6.6.1", "in_general": "The crystal is relaxed with density functional theory in VASP, a plane-wave PAW code, using rev-vdW-DF2, a nonlocal van der Waals functional, with spin. DFT starts from a learned potential's guess (PET-MAD or PET-OMat) where that lies near the starting structure, and from the starting structure too where the guess goes far. A few collinear magnetic orders are tried wherever a moment survives, and the relaxation keeps the starting symmetry unless such an order lowers it. All this is at 0 K, for perfectly ordered crystals, without zero-point energy, spin–orbit coupling or a Hubbard U. VASP gives the energies, forces and stresses, and our own optimiser moves the atoms and the cell, with the stress corrected for the finite cutoff."}, "structure": {"cell": {"a": 5.546}, "sites": [["Na", "8c", 0.25, 0.25, 0.25], ["O", "4a", 0, 0, 0]], "relaxed_in": "rev-vdW-DF2", "starting_structure": "a measured one from the Crystallography Open Database", "before_relaxation": {"space_group": "Fm-3m", "cell": {"a": 5.55}, "sites": [["Na", "8c", 0.25, 0.25, 0.25], ["O", "4a", 0, 0, 0]]}}, "values": {"volume_Å3_per_atom": 14.22, "density_g_per_cm3": 2.41, "formation_energy_eV_per_atom": -1.327, "band_gap_eV": 1.99, "least_direct_gap_eV": 1.99, "magnetic_order": "none"}, "measured": ["Measured at an unlisted temperature: a = 5.550 Å (Zintl et al., Zeitschrift für Elektrochemie und angewandte physikalische Chemie 40, 588, 1934; COD 1010876). Cells that old were often given in kX units, and so may be 0.2% too short. The relaxed volume is 0.2% smaller."], "notes_on_the_results": {"notes": ["Relaxed Na₂O: space group Fm-3m, 3 atoms in the primitive cell, 14.22 Å³ per atom, 2.41 g/cm³", "Neighbours: Na has 4 O at 2.40 Å [NaO₄ tetrahedron]. O has 8 Na at 2.40 Å [ONa₈ cube]. The shortest Na–Na distance is 2.77 Å.", "Formation energy: −1.327 eV per atom, from bcc Na (space group Im-3m) and O₂ molecules.", "Magnetism: no moments survive from a start with parallel spins.", "Band gap (rev-vdW-DF2): 1.99 eV, direct, at Γ. The valence bands are as high at a point near k = (0.21, 0.21, 0.03), to within 0.01 eV. Here k is in the reciprocal axes of the conventional cell."]}, "run_times": {"this_calculation": ["VASP, rev-vdW-DF2 single point, 2 runs (3 atoms): 10 s (5×5×5 k-mesh, spin-polarised, light settings) and 13 s (432 k-points) on 16 vCPUs.", "The learned potential PET-OMat, finite-difference Hessian to precondition DFT's relaxation (3 atoms): 10 s on 4 vCPUs (AMD EPYC).", "VASP, rev-vdW-DF2 relaxation (3 atoms, 5×5×5 k-mesh, 3 steps): 23 s on 16 vCPUs (Intel Xeon).", "VASP, rev-vdW-DF2 single point with band energies (3 atoms, 6×6×6 k-mesh, bands at 78 k-points): 18 s on 16 vCPUs (Intel Xeon).", "Together these used 18 vCPU-minutes."]}}